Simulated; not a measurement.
{"formula": "MnPS3", "space_group": "R-3", "property": "relaxed structure and formation energy", "method": {"name": "r²SCAN+rVV10", "program": "dft", "known_error": "On layered crystals in our tests, it missed measured formation enthalpies by 0.08 eV per atom and volumes by 1.9% on average. Its competing phases and elements may have used any of our builds. Put on one zero, their energies agreed within 0.13 meV per atom in nine of ten, but about one magnetic run in fifty ended in another state."}, "notes": ["A learned potential took the relaxation's first steps, and DFT finished it. No distortion of lower symmetry was looked for, except any that an order of spins or orbitals brings, so the crystal may be unstable against one.", "The hull is built from a list of measured and predicted phases of these elements, in the same method. Most of those were relaxed by a learned potential and then loosely by DFT, which in a few left the potential's cell as it was.", "In our tests the cohesive energies of 22 transition metals missed by 0.4 eV per atom on average, and a compound carries its elements' errors in proportion.", "Without a U, the gap in r²SCAN+rVV10 of a compound with moments on an open d shell can be several times too narrow.", "r²SCAN+rVV10 can choose the wrong magnetic order, or give one to a crystal that really has none."], "structure": {"cell": {"a": 6.033, "c": 19.335}, "sites": [["Mn", "6c", 0, 0, 0.1671], ["P", "6c", 0, 0, 0.4431], ["S", "18f", 0.0014, 0.3263, 0.5835]], "relaxed_in": "r²SCAN+rVV10", "before_relaxation": {"source": "a calculated one from the Alexandria database", "space_group": "R-3", "cell": {"a": 6.084, "c": 21.394}, "sites": [["Mn", "6c", 0, 0, 0.1668], ["P", "6c", 0, 0, 0.4484], ["S", "18f", 0.0004, 0.3252, 0.5759]]}}, "values": {"formation_energy_eV_per_atom": -0.671, "energy_above_hull_meV_per_atom": 0, "cohesive_energy_eV_per_atom": 3.92, "band_gap_eV": 1.99, "gap_is_direct": false, "least_direct_gap_eV": 2.02, "density_g_per_cm3": 2.98, "volume_Å3_per_atom": 20.32, "magnetic_order": "antiferromagnetic", "kind_of_order_is_decided_in_this_method": true, "net_moment_μB_per_formula_unit": 0.0, "dimensions_of_bonding": 2, "is_polar": false, "nearest_neighbours_Å": {"P–S": 2.03, "Mn–S": 2.6}, "neighbours": {"Mn": "6 S at 2.60 Å [MnS₆ octahedron, angles 85 to 96°]", "P": "3 S at 2.03 Å and 1 P at 2.20 Å", "S": "1 P at 2.03 Å and 2 Mn at 2.60 Å"}, "shortest_distances_of_other_pairs_Å": {"Mn–Mn": 3.48}, "lowest_mixture_of_other_formulas": [{"formula": "MnPS4", "space_group": "C2/m", "share_of_atoms": 0.6, "formation_energy_eV_per_atom": -0.541, "structure_is_by_analogy": true}, {"formula": "MnS", "space_group": "F-43m", "share_of_atoms": 0.2, "formation_energy_eV_per_atom": -1.103, "structure_is_from": "the Materials Project"}, {"formula": "PS", "space_group": "P2_1/c", "share_of_atoms": 0.2, "formation_energy_eV_per_atom": -0.182, "structure_is_by_analogy": true}], "energy_above_that_mixture_meV_per_atom": -90}, "measured": ["Measured on MnPS3 (C2/m): band gap 3.0 eV.", "Measured on MnPS3 (layered MPS3 structure, C2/m): band gap 2.94 eV (5 K, optical).", "Measured on MnPS3 (monoclinic, C2/m): band gap 3.0 eV."], "notes_on_the_results": {"notes": ["Through its 6 S, Mn shares edges with 3 Mn, and corners with 6 P. Through its 3 S, P shares corners with 6 Mn.", "The strongest bonds, judged by their lengths, form layers, and the shortest contact between those is S–S at 3.77 Å.", "The formation energy is relative to antiferromagnetic δ-Mn (lower in r²SCAN+rVV10 than its usual form), black P (measured enthalpies usually start from red P or else from white P, which lies higher) and orthorhombic S₈.", "The MnS in the mixture lies 13 meV per atom below its usual form, which is in space group Fm-3m (COD 9008675).", "The PS in the mixture lies 24 meV per atom below a measured form, which is in space group C2/c (COD 2106562).", "Another structure of this formula, one from the Materials Project in space group C2/m, lies 1 meV per atom above the crystal, which counts as a tie, and its volume is about 2% larger.", "The band gap is indirect, from a point near k = (0.42, −0.22, 0.51) to a point near k = (0.33, 0.33, 0.1). At their nearest, the two edges' k-points lie 0.29 Å⁻¹ apart. The least direct gap lies at a point near k = (0.65, −0.33, 0.42). Here k is in the reciprocal axes of the conventional cell."]}, "run_times": {"relaxation_and_ground_state": ["The learned potential PET-OMat, first guess at the structure, which DFT may not use (10 atoms): 8 s on 4 vCPUs (AMD EPYC).", "r²SCAN+rVV10 single point, 3 runs (10 atoms, spin-polarised): from 9 s (50 k-points) to 10 s (4×4×4 k-mesh, light settings) on 4 vCPUs (AMD EPYC), summing to 28 s.", "r²SCAN+rVV10 single point, 13 runs (spin-polarised, light settings): from 5 s (20 atoms, 32 k-points) to 17 s (20 atoms, 128 k-points) on 16 vCPUs (AMD EPYC), summing to 1.8 min.", "r²SCAN+rVV10 relaxation, 5 runs (10 atoms, spin-polarised): from 6 s (100 k-points, 2 steps) to 12 s (4×4×4 k-mesh, 7 steps) on 16 vCPUs (AMD EPYC), summing to 46 s.", "r²SCAN+rVV10 single point with band energies, 4 runs (10 atoms, 200 k-points, spin-polarised): from 12 s (bands at 65 k-points) to 13 s (bands at 45 k-points) on 16 vCPUs (AMD EPYC), summing to 50 s.", "Together these used 57 vCPU-minutes."]}}